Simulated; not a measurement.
{"formula": "NaBeAs", "space_group": "P6_3/mmc", "property": "electric field gradients and quadrupole couplings", "method": {"name": "r²SCAN", "program": "our DFT code", "known_error": "In our tests on 74 crystals, 83 quadrupole couplings of various elements lay typically 10% from the measured ones, and within 25% four times in five, though small ones can be far off."}, "notes": ["The gradients are for atoms at rest. Vzz is the tensor's principal value of largest size. A coupling is the size of eQVzz/h, for the isotope's tabulated quadrupole moment Q (Stone, IAEA, INDC(NDS)-0833, 2021).", "The remaining notes are on the crystal's structure and ground state.", "The gap in r²SCAN is typically 20 to 30% too narrow, by our tests."], "structure": {"cell": {"a": 3.814, "c": 8.888}, "sites": [["Na", "2a", 0, 0, 0], ["Be", "2c", "1/3", "2/3", 0.25], ["As", "2d", "1/3", "2/3", 0.75]], "relaxed_in": "r²SCAN", "starting_structure": "a measured one from the Crystallography Open Database"}, "values": {"sites": {"Na": {"Vzz_1e21_V_per_m2": -0.38, "asymmetry": 0.0, "isotope": "23Na", "quadrupole_coupling_size_MHz": 0.952, "highest_NQR_line_MHz": 0.476}, "Be": {"Vzz_1e21_V_per_m2": 0.94, "asymmetry": 0.0, "isotope": "9Be", "quadrupole_coupling_size_MHz": 1.2, "highest_NQR_line_MHz": 0.598}, "As": {"Vzz_1e21_V_per_m2": 6.28, "asymmetry": 0.0, "Vzz_axis": "along c", "isotope": "75As", "quadrupole_coupling_size_MHz": 47.2, "highest_NQR_line_MHz": 23.6}}}, "ground_state": {"method": "r²SCAN", "program": "our DFT code", "energy_above_hull_meV_per_atom": 0, "magnetic_order": "none"}, "notes_on_the_results": {"notes": ["By Löwdin's projections, As's p orbital along the axis of Vzz holds 1.44 electrons, and the two across it 1.27 each on average. These counts move charge from anions to cations, so they compare only between sites with like neighbours, and to about 0.03 electron. In our tests an imbalance of under 0.2 electron followed the gradient poorly.", "The remaining notes are on the crystal's structure and ground state.", "An estimate puts this formula's other structure higher. It rests on a stored DFT result in VASP's r²SCAN, shifted by a fit to the scale of our DFT code's r²SCAN. Only the shift depends on a structure that a learned potential relaxed."]}, "run_times": {"this_property": ["Our DFT code, r²SCAN single point with electric field gradients (6 atoms, 500 k-points): 4 s on 4 vCPUs (AMD EPYC).", "Our DFT code, r²SCAN single point (6 atoms, 500 k-points): 6 s on 4 vCPUs (AMD EPYC).", "Together these used 40 vCPU-seconds."]}}